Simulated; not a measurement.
{"material": "Fd-3m LuIr₂(100) on I4/mmm TiAl₃(112)", "family": "joints between two conductors", "design": {"substrate": "TiAl3", "film": "LuIr2", "fit": 1}, "method": "One abrupt interface between two stoichiometric slabs in vacuum, at 0 K, with the film strained to the substrate. Indices are on the axes of each space group's standard setting. Each crystal was relaxed beforehand in r²SCAN+rVV10 in VASP. The learned potential PET-MAD ranked its faces and endings, and with D3 chose the arrangement, and but for magnetic metals and some other magnets set the film's thinning and inner displacements and each slab's far face, which DFT holds as they are. r²SCAN+rVV10 in our DFT code (PAW, 480 eV, dipole correction) relaxed up to 6 Å on each side of the interface, and the same atoms of each slab alone, for up to three pairs of endings. The values are those of the pair with the highest work of separation less the cost of its two cuts, which is the potential's less what the bare slabs gain in DFT.", "check_against_measurements": {"summary": "The works were compared with published values for 30 pairs. The 6 pairs of solid elements, whose values rest on estimated surface energies, were 0.27 J/m² off (root mean square), but the 24 of a metal on a carbide, nitride or boride, mostly measured as liquid drops and then raised by 28% (the median by which the solid metals' calculated surface energies exceed their liquids' measured surface tensions), were 1.3 J/m² too high on average, and their differences hardly beat predicting none (1.15 against 1.26 J/m²). The work functions of 41 faces, nearly all of elements, were 0.31 eV off, and 0.11 eV too low on average. Works between other compounds, and the distance, are unchecked. About a fifth of the library was added after this comparison: most of its magnets, ordered alloys and semimetals, every crystal of over 24 atoms, and those with Pr, Nd or a noble gas.", "properties": {"work of separation": {"bar": "missed, with an error in a change of 1.18 J/m², against a bar of 0.45 and 1.44 for predicting no change", "least_change_taken_as_resolved": "1.45 J/m²"}, "contact potential": {"bar": "missed, with an error in a change of 0.41 eV, against a bar of 0.30 and 0.82 for predicting no change", "least_change_taken_as_resolved": "0.45 eV"}}}, "known_limit": "Where our DFT code holds a lanthanide's 4f shell in the core, it uses pslibrary's PAW files with an added f projector. That projector was set by agreement with VASP, so a repeat in VASP isn't wholly independent.", "warnings": ["The 4f electrons of Lu are held in the core, as for a trivalent atom, by pslibrary's PAW files with an added f projector that was set by agreement with VASP.", "Nothing tests how far the two crystals would react in time, or whether this interface could be grown. Other faces, endings or oxygen contents can give very different values."], "caution": "Some of these results are doubtful; see the notes after them.", "substrate": {"formula": "TiAl3", "space_group": "I4/mmm", "lattice_lengths_A": [3.816, 3.816, 8.548], "face": "(112)", "cells_in_the_ending": 1, "outer_planes_before_relaxing": "TiAl₃, TiAl₃ at 2.3 Å", "on_the_relaxed_bare_face": "each element's outermost atom lies at a depth of 0.0 Å for Al and 0.2 Å for Ti", "bare_work_function_eV": 4.22}, "film": {"formula": "LuIr2", "space_group": "Fd-3m", "lattice_lengths_A": [7.431, 7.431, 7.431], "face": "(100)", "cells_in_the_ending": 1, "outer_planes_before_relaxing": "Ir₂, Lu at 0.9 Å, Ir₂ at 1.9 Å, Lu at 2.8 Å", "on_the_relaxed_bare_face": "each element's outermost atom lies at a depth of 0.0 Å for Ir and 0.7 Å for Lu", "note": "The lattice lengths are the unstrained crystal's, and the bare levels the strained film's.", "bare_work_function_eV": 4.84}, "fit": "1 cell of LuIr₂(100) on 1 of TiAl₃(112), with [01-1] along [11-1], in 27.3 Å² and 45 atoms; the film is strained by +2.7% and −3.8% in the plane and +1.2% along its normal", "values": {"work_of_separation_J_per_m2": 4.03, "shortest_distance_across_A": 2.41, "contact_potential_eV": 0.62}, "standard_errors": {}, "definitions": {"work_of_separation_J_per_m2": "The energy to part the interface into two relaxed slabs, with the film still strained.", "shortest_distance_across_A": "The shortest distance between an atom of the substrate and one of the film.", "contact_potential_eV": "The film's work function less the substrate's, on the bare faces that join."}, "search": ["the learned potential PET-MAD, with D3's dispersion, relaxed 30 placings of 3 pairs of endings, and has a work of separation of 4.48 J/m² for this one", "TiAl₃ ends, before relaxing and in one cell of its face, in TiAl₃, TiAl₃ at 2.3 Å", "LuIr₂ ends, before relaxing and in one cell of its face, in Ir₂, Lu at 0.9 Å, Ir₂ at 1.9 Å, Lu at 2.8 Å"], "other_endings": ["in the same DFT with LuIr₂ ending in Ir, Lu at 0.9 Å, Ir₂ at 1.9 Å, Lu at 2.8 Å (the cut goes through a plane of Ir₂, and leaves it partly filled, with Ir), which ranks 0.56 J/m² behind: contact potential −0.14 eV and work of separation 3.66 J/m², with a bare work function of 4.08 eV for LuIr₂ and Ir–Al nearest across (its joined cell's furthest atom, of Al, moved 0.81 Å)", "in the same DFT with LuIr₂ ending in Lu, Ir₂ at 0.9 Å, Lu at 1.9 Å, Ir₂ at 2.8 Å, which ranks 0.81 J/m² behind: contact potential −0.67 eV and work of separation 3.23 J/m², with a bare work function of 3.56 eV for LuIr₂ and Ir–Al nearest across (its joined cell's furthest atom, of Al, moved 0.78 Å)"], "bonding": "shortest distance across 2.41 Å (Ir–Al, the film's atom first); contacts within 1.17 times their covalent radii and 0.7 Å of both atoms' shortest: Ir–Al 22.0 per nm² at 2.41–2.68 Å, Ir–Ti 14.7 per nm² at 2.75–2.92 Å, Lu–Ti 7.3 per nm² at 3.00 Å, Lu–Al 7.3 per nm² at 3.12–3.13 Å", "structure": {"cell_A": [[5.054, 0.0, 0.0], [0.0, 5.396, 0.0], [0.0, 0.0, 38.4]], "symbols": "Ti Al Al Al Ti Al Al Al Ti Al Al Al Ti Al Al Al Ti Al Al Al Ti Al Al Al Lu Ir Ir Lu Ir Ir Lu Ir Ir Lu Ir Ir Lu Ir Ir Lu Ir Ir Lu Ir Ir", "substrate_atoms": 24, "positions_from_the_learned_potential_A": [[2.91, 2.7, 6.67], [2.72, 0.0, 6.57], [0.32, 1.39, 6.62], [0.32, 4.01, 6.62], [4.33, 0.0, 8.86], [4.36, 2.7, 8.93], [1.81, 4.05, 8.89], [1.81, 1.35, 8.89], [0.73, 2.7, 11.17], [0.73, 5.4, 11.17], [3.26, 1.35, 11.17], [3.26, 4.05, 11.17], [2.17, -0.0, 13.45], [2.17, 2.7, 13.45], [4.7, 4.05, 13.45], [4.7, 1.35, 13.45], [3.58, 2.7, 15.66], [3.71, 5.39, 15.83], [1.13, 1.36, 15.69], [1.13, 4.05, 15.69], [0.1, 0.05, 19.24], [0.05, 2.75, 17.76], [2.58, 4.1, 18.06], [2.65, 1.35, 18.04], [0.11, 2.69, 31.83], [3.84, 5.39, 31.12], [1.44, 0.01, 31.11], [2.63, 2.7, 30.0], [0.11, 1.33, 29.24], [0.11, 4.07, 29.24], [2.64, 0.0, 28.28], [1.37, 2.69, 27.36], [3.9, 2.72, 27.36], [0.11, 0.01, 26.4], [2.63, 4.05, 25.47], [2.64, 1.35, 25.48], [0.1, 2.71, 24.57], [3.91, 5.31, 23.6], [1.37, 0.1, 23.59], [2.62, 2.76, 22.65], [0.05, 1.45, 21.75], [0.16, 4.17, 21.6], [2.63, 0.07, 20.9], [1.34, 2.56, 19.79], [3.82, 2.84, 19.88]], "relaxed_positions_A": [[2.91, 2.7, 6.67], [2.72, 0.0, 6.57], [0.32, 1.39, 6.62], [0.32, 4.01, 6.62], [4.33, 0.0, 8.86], [4.36, 2.7, 8.93], [1.81, 4.05, 8.89], [1.81, 1.35, 8.89], [0.73, 2.7, 11.17], [0.73, 5.4, 11.17], [3.26, 1.35, 11.17], [3.26, 4.05, 11.17], [2.17, 0.0, 13.45], [2.17, 2.7, 13.45], [4.7, 4.05, 13.45], [4.7, 1.35, 13.45], [3.6, 2.7, 15.69], [3.71, 5.4, 15.85], [1.15, 1.36, 15.7], [1.15, 4.04, 15.7], [0.12, 0.01, 19.29], [0.09, 2.73, 17.82], [2.61, 4.09, 18.08], [2.68, 1.35, 18.07], [0.14, 2.72, 31.88], [3.88, 5.42, 31.16], [1.47, 0.04, 31.16], [2.67, 2.72, 30.05], [0.14, 1.35, 29.28], [0.15, 4.09, 29.29], [2.67, 0.03, 28.32], [1.4, 2.72, 27.4], [3.94, 2.74, 27.4], [0.14, 0.03, 26.44], [2.67, 4.07, 25.52], [2.67, 1.38, 25.52], [0.14, 2.73, 24.61], [3.92, 5.3, 23.64], [1.38, 0.15, 23.66], [2.66, 2.74, 22.69], [0.08, 1.35, 21.73], [0.2, 4.11, 21.72], [2.65, 0.04, 20.91], [1.38, 2.57, 19.85], [3.86, 2.87, 19.93]], "largest_force_eV_per_A": 0.032}, "notes_on_the_results": {"warnings": ["The joined cell has rearranged, moving an atom of Ti in TiAl₃ by 1.3 Å, and another search could end elsewhere."]}, "run_times": ["structure search with the learned potential PET-MAD and D3 (45 atoms): 167 s on 16 vCPUs (AMD EPYC).", "r²SCAN+rVV10 relaxation of a slab in our DFT code, 6 runs (21 to 45 atoms): 88 to 415 s each on 16 vCPUs (Intel Xeon).", "r²SCAN+rVV10 single point of a slab in our DFT code, 6 runs (21 to 45 atoms): 46 to 355 s each on 16 vCPUs (Intel Xeon).", "r²SCAN+rVV10 relaxation of a slab in our DFT code (24 atoms): 43 s on 16 vCPUs (Intel Xeon).", "r²SCAN+rVV10 single point of a slab in our DFT code (24 atoms): 26 s on 16 vCPUs (Intel Xeon)."]}